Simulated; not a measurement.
{"formula": "HgCdAsBr", "space_group": "Pmma", "property": "phonon spectrum", "method": {"name": "harmonic phonons by finite displacements in r²SCAN+rVV10", "program": "Our DFT code for the forces and phonopy 4.13 for the interpolation, with our own scripts for the force constants and sums", "known_error": "In our tests of r²SCAN, 11 of 136 crystals with a measured structure had an imaginary mode, and in 7 crystals whose lowest mode was at 20i to 73i cm⁻¹, VASP's lay within 9 cm⁻¹ of it."}, "notes": ["The force constants are from frozen waves at 12 distinct wavevectors, on a superlattice that is at least 18 Å across.", "The LO–TO splitting is from Born charges and ε∞ found by perturbation theory in our DFT code with r²SCAN.", "The optical frequencies at Γ are without the shift of the longitudinal modes.", "The zone's boundary is listed only where a wave doubles the cell.", "The dispersion's lines are in the reciprocal axes of the conventional cell, and run from Γ up to the wave that doubles the primitive cell. A point with * is interpolated, which is least sure for the lowest branches, and can make a real mode imaginary. At ζ = 0 the longitudinal modes have their shift for that direction.", "A negative frequency is an imaginary one.", "Wavevectors q are in the reciprocal axes of the conventional cell.", "The values leave out spin–orbit coupling.", "The remaining notes are on the crystal's structure and ground state.", "The gap in r²SCAN+rVV10 is typically 20 to 30% too narrow, by our tests."], "caution": "Some of these results are doubtful; see the notes after them.", "structure": {"cell": {"a": 10.923, "b": 4.72, "c": 9.442}, "sites": [["Hg", "2a", 0, 0, 0], ["Hg", "2e", 0.25, 0, 0.2679], ["Cd", "4j", 0.0747, 0.5, 0.7146], ["As", "4i", 0.0215, 0, 0.2652], ["Br", "2f", 0.25, 0.5, 0.5108], ["Br", "2f", 0.25, 0.5, 0.9325]], "relaxed_in": "r²SCAN+rVV10", "starting_structure": "a calculated one from the Materials Project"}, "values": {"has_imaginary_modes": null, "highest_frequency_cm-1": 253, "optical_frequencies_at_gamma_cm-1": [21, 24, 24, 25, 26, 33, 34, 40, 44, 47, 50, 50, 50, 51, 58, 59, 62, 62, 62, 68, 69, 84, 87, 90, 92, 106, 107, 119, 120, 134, 145, 150, 157, 172, 176, 207, 212, 222, 228, 231, 236, 238, 242, 243, 246], "highest_longitudinal_frequency_at_gamma_cm-1": 253, "frequencies_at_zone_boundary_cm-1": {"q = (0, 1/2, 1/2)": [-4, 21, 28, 29, 33, 35, 36, 38, 39, 42, 43, 46, 51, 53, 57, 57, 62, 63, 63, 63, 63, 69, 77, 84, 102, 104, 117, 118, 126, 127, 131, 131, 144, 145, 148, 149, 171, 175, 208, 214, 217, 218, 219, 221, 223, 228, 246, 250], "q = (0, 0, 1/2)": [5, 14, 19, 19, 20, 20, 28, 28, 29, 34, 37, 39, 49, 50, 51, 53, 53, 54, 58, 62, 62, 66, 68, 68, 85, 89, 90, 92, 106, 110, 120, 126, 137, 138, 150, 166, 172, 176, 208, 213, 224, 230, 231, 236, 238, 242, 243, 246], "q = (1/2, 1/2, 1/2)": [15, 15, 20, 20, 26, 26, 35, 35, 43, 43, 50, 50, 56, 56, 61, 61, 62, 62, 63, 63, 66, 66, 74, 74, 104, 104, 117, 117, 127, 127, 129, 129, 144, 144, 150, 150, 173, 173, 211, 211, 218, 218, 220, 220, 225, 225, 248, 248], "q = (1/2, 0, 0)": [17, 17, 17, 17, 26, 26, 33, 33, 39, 39, 43, 43, 48, 48, 50, 50, 52, 52, 58, 58, 62, 62, 66, 66, 69, 69, 102, 102, 110, 110, 119, 119, 147, 147, 155, 155, 174, 174, 209, 209, 225, 225, 233, 233, 241, 241, 248, 248], "q = (1/2, 0, 1/2)": [17, 17, 18, 18, 26, 26, 27, 27, 36, 36, 44, 44, 50, 50, 51, 51, 56, 56, 61, 61, 63, 63, 65, 65, 65, 65, 102, 102, 108, 108, 121, 121, 141, 141, 158, 158, 174, 174, 209, 209, 227, 227, 233, 233, 241, 241, 247, 247], "q = (0, 1/2, 0)": [17, 18, 28, 30, 32, 35, 38, 39, 39, 40, 40, 46, 48, 50, 53, 57, 62, 63, 65, 66, 67, 68, 76, 88, 102, 104, 116, 120, 126, 127, 131, 132, 145, 145, 148, 150, 170, 175, 208, 214, 216, 219, 220, 220, 224, 227, 246, 250], "q = (1/2, 1/2, 0)": [17, 17, 24, 24, 24, 24, 34, 34, 43, 43, 46, 46, 57, 57, 60, 60, 61, 61, 64, 64, 67, 67, 76, 76, 103, 103, 118, 118, 127, 127, 130, 130, 145, 145, 150, 150, 173, 173, 211, 211, 218, 218, 220, 220, 224, 224, 248, 248]}, "dispersion_cm-1": {"(ζ, 0, 0)": {"ζ = 0": [0, 0, 0, 21, 24, 24, 25, 27, 33, 34, 40, 44, 47, 50, 50, 50, 51, 57, 59, 62, 62, 62, 68, 69, 84, 87, 90, 93, 107, 113, 119, 120, 145, 150, 153, 157, 172, 176, 207, 212, 223, 228, 231, 236, 238, 242, 243, 251], "ζ = 1/4*": [9, 10, 20, 21, 23, 26, 26, 30, 34, 36, 41, 44, 48, 48, 49, 50, 51, 56, 62, 62, 63, 63, 64, 68, 73, 77, 98, 99, 108, 112, 119, 119, 146, 148, 154, 156, 172, 175, 208, 211, 223, 227, 232, 235, 239, 242, 245, 250], "ζ = 1/2": [17, 17, 17, 17, 26, 26, 33, 33, 39, 39, 43, 43, 48, 48, 50, 50, 52, 52, 58, 58, 62, 62, 66, 66, 69, 69, 102, 102, 110, 110, 119, 119, 147, 147, 155, 155, 174, 174, 209, 209, 225, 225, 233, 233, 241, 241, 248, 248]}, "(0, ζ, 0)": {"ζ = 0": [0, 0, 0, 21, 24, 24, 25, 27, 33, 34, 40, 44, 49, 50, 50, 50, 55, 57, 59, 62, 62, 67, 68, 71, 84, 87, 90, 92, 106, 107, 119, 120, 134, 145, 150, 157, 172, 176, 207, 212, 222, 228, 231, 236, 238, 243, 246, 253], "ζ = 1/4": [15, 19, 23, 26, 33, 34, 36, 37, 38, 40, 45, 45, 46, 47, 53, 56, 61, 62, 62, 63, 67, 70, 78, 83, 99, 102, 104, 104, 110, 111, 117, 121, 132, 137, 148, 151, 170, 175, 207, 209, 221, 224, 225, 229, 238, 245, 247, 249], "ζ = 1/2": [17, 18, 28, 30, 32, 35, 38, 39, 39, 40, 40, 46, 48, 50, 53, 57, 62, 63, 65, 66, 67, 68, 76, 88, 102, 104, 116, 120, 126, 127, 131, 132, 145, 145, 148, 150, 170, 175, 208, 214, 216, 219, 220, 220, 224, 227, 246, 250]}, "(0, 0, ζ)": {"ζ = 0": [0, 0, 0, 21, 24, 24, 25, 27, 33, 34, 40, 44, 47, 50, 50, 50, 51, 57, 59, 62, 62, 62, 69, 70, 84, 87, 90, 92, 106, 107, 120, 126, 134, 145, 150, 167, 172, 176, 207, 213, 222, 230, 231, 236, 238, 242, 243, 246], "ζ = 1/4*": [8, 9, 16, 18, 20, 23, 24, 27, 31, 34, 41, 41, 48, 50, 51, 51, 52, 56, 58, 62, 62, 64, 69, 69, 85, 88, 90, 92, 106, 108, 120, 126, 135, 143, 150, 167, 172, 176, 208, 213, 223, 230, 231, 236, 238, 242, 243, 246], "ζ = 1/2": [5, 14, 19, 19, 20, 20, 28, 28, 29, 34, 37, 39, 49, 50, 51, 53, 53, 54, 58, 62, 62, 66, 68, 68, 85, 89, 90, 92, 106, 110, 120, 126, 137, 138, 150, 166, 172, 176, 208, 213, 224, 230, 231, 236, 238, 242, 243, 246]}}, "density_of_states": {"bin_width_cm-1": 20, "percent_of_modes": [5, 14, 17, 15, 3, 10, 6, 6, 4, 0, 6, 9, 6], "percent_imaginary": "<0.1"}, "mean_frequency_cm-1": null, "zero_point_energy_meV_per_atom": null, "vibrational_entropy_J_per_K_mol_atoms": null, "isochoric_heat_capacity_J_per_K_mol_atoms": null}, "ground_state": {"method": "r²SCAN+rVV10", "program": "our DFT code", "energy_above_hull_meV_per_atom": 27, "magnetic_order": "none"}, "notes_on_the_results": {"notes": ["It isn't settled whether any mode is imaginary. The lowest calculated mode is 4i cm⁻¹ at q = (0, 1/2, 1/2). That mode's stiffness is within the calculation's noise of zero. It has 64% of its kinetic energy on Hg, 23% on As and 12% on Br, and moves the atoms mostly along c.", "The sums over the modes don't count as values, since they need every mode to be real, which is in doubt. With every imaginary mode taken as a real one of the same size, the sums over the zone give a mean frequency of 108 cm⁻¹, a zero-point energy of 20.1 meV per atom, and at 298 K an entropy of 48.4 and a heat capacity of 24.1 J/(K·mol of atoms). The lowest gap in the spectrum runs from 176 to 206 cm⁻¹."]}, "run_times": {"this_property": ["Our DFT code, r²SCAN+rVV10 single point (16 atoms, 64 k-points): 28 s on 4 vCPUs (Intel Xeon).", "Our DFT code, r²SCAN+rVV10 single point, 98 runs: from 22 s (16 atoms, 64 k-points) to 6.7 min (64 atoms, 16 k-points) on 16 vCPUs, summing to 2.6 h.", "Our DFT code, r²SCAN DFPT permittivity and Born charges with their ground state (16 atoms, 36 k-points, 200-point k-mesh for the density and further k-points of its own for the field's response): 2.8 min on 16 vCPUs (AMD EPYC).", "phonopy, phonon spectrum and thermal properties from given force constants (16 atoms): 2 s on 4 vCPUs (AMD EPYC).", "phonopy, phonon density of states from given force constants (16 atoms): 1 s on 4 vCPUs (AMD EPYC).", "phonopy, phonon dispersion from given force constants (16 atoms): 1 s on 4 vCPUs (AMD EPYC).", "Together these used 43 vCPU-hours."]}}